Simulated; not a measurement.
{"reaction": "[ZnMeCl]2 → 2 ZnMeCl", "what": "Splitting the dimer of chloro(methyl)zinc, in the gas", "ligands": {"Me": "methyl"}, "about": "Each species is calculated as one uncharged molecule in vacuum, in its lowest form found, whatever its form in a real solid, liquid or vapour. Molecules are chosen to fill series, and some have never been made.", "series": ["Splitting the dimer of ZnClZ, in the gas", "Splitting the dimer of ZnMeZ, in the gas"], "method": {"program": "Our DFT code, in Gaussian basis sets, with all electrons and scalar relativity (X2C).", "structures": "Shapes, conformers and spins were searched with the learned potential OrbMol-v2. The lowest few of each spin were then relaxed in PBE0-D3(BJ), which also gave the harmonic vibrations. That used x2c-TZVPPall on C and H, and the energies' basis on other atoms.", "energies": "Single points on those structures, each with a search for lower electronic states, in x2c-TZVPPall (quadruple zeta from K on) with added diffuse functions, and with no counterpoise correction. Open shells are unrestricted, and so is a singlet where that lowers it. Each species has the spin that is lowest in ωB97M-V, which is the main method. ωB97M(2) is a double hybrid.", "CCSD(T)": "On restricted Hartree–Fock orbitals, in x2c-TZVPPall, plus MP2's change on going to x2c-QZVPPall with added diffuse functions. Hf to Hg instead have cc-pwCVTZ-PP and cc-pwCVQZ-PP, with core potentials. The valence is correlated, with any shells just under it, and the rest is frozen. It isn't extrapolated to a complete basis.", "ωB97M-V in PySCF": "A repeat in a second code, PySCF, on the same structures, in def2-TZVPPD, which has core potentials beyond Kr and otherwise no relativity.", "thermal_terms": "An ideal gas at 1 bar, of rigid rotors with PBE0-D3(BJ)'s unscaled harmonic vibrations. The entropy of modes under about 100 cm⁻¹ is damped by Grimme's formula. Only one conformer counts, so entropies and free energies of floppy molecules are rough. All the methods share these terms, and the spin–orbit shift.", "charges_and_bond_orders": "Intrinsic charges and spin populations come from our DFT code's own form of intrinsic atomic orbitals, and bond orders are Wiberg–Mayer indices in similar orbitals.", "spin_orbit_coupling": "Only degenerate radicals' first-order lowering is counted, from their PBE0 orbitals, or for a free atom from our DFT code's built-in PBE atom."}, "check_against_measurements": "This reaction counts as unchecked, as the check had too few cases like it. On 20 measured enthalpies of splitting dimers (halides of Li, Na, K, Al, Ga, In, Sn and Fe, and Al2Me6), ωB97M-V is off by a mean of 5 kJ/mol (3.1%), and passes the marks that were set beforehand.", "check_of_the_search": "Of 139 random reactions that were searched again, with 2.5 times the effort and other random starts, 0 of 263 species and 2 of 32 saddles came out over 4 kJ/mol lower. The largest fall in a barrier was 41 kJ/mol (13%). The reaction enthalpies moved by a mean of 0.1 kJ/mol (0.04%). That leaves out 1 whose repeat hadn't ended.", "products_less_reactants": {"enthalpy_at_298_K_kJ_per_mol": {"ωB97M-V": 64.6, "PBE0-D3(BJ)": 65.7, "r²SCAN-D4": 67.7, "ωB97M(2)": 62.8, "CCSD(T)": 67.0, "ωB97M-V in PySCF": 75.6}, "agreement": "The 6 values agree on its sign. They span 13 kJ/mol, or 20% of ωB97M-V's.", "its_parts_kJ_per_mol": {"ωB97M-V electronic energy": 68.7, "spin–orbit shift": 0.0, "PBE0-D3(BJ) zero-point energy": -0.9, "heating to 298 K": -3.2}, "PBE0-D3(BJ)_entropy_at_298_K_J_per_mol_K": 127, "ωB97M-V_Gibbs_energy_at_1_bar_kJ_per_mol": {"298 K": 27, "500 K": -3, "700 K": -32}, "D3(BJ)_dispersion's_part_of_PBE0's_value_kJ_per_mol": 12.0}, "ceilings_on_the_rate": {"method": "A rough ceiling, as no path was searched: the equilibrium constant, times the rate at which the two products would rejoin if every collision of hard spheres 5 Å across did so, and at most kT/h. A barrier to rejoining, a change of spin or the need to line up makes the real rate lower, perhaps by powers of ten. It's the forward rate alone, in the high-pressure limit, so a small molecule at a reactor's pressure can be far slower, and a surface far faster. The rates aren't checked against measurements, and an error of 10 kJ/mol changes one 8-fold at 300 °C. The methods share their entropies, whose error can be tenfold too, and isn't in the spread.", "200 °C": {"log10_of_the_rate_per_s": {"ωB97M-V": 9.3, "PBE0-D3(BJ)": 9.2, "r²SCAN-D4": 8.9, "ωB97M(2)": 9.5, "CCSD(T)": 9.0}, "spread_across_methods_in_powers_of_ten": 0.5, "in_ωB97M-V": {"set_by": "the products' parting", "ΔH_kJ_per_mol": 61, "log10_of_the_prefactor_of_exp(−ΔH/RT)_per_s": 16.1}}, "300 °C": {"log10_of_the_rate_per_s": {"ωB97M-V": 10.6, "PBE0-D3(BJ)": 10.5, "r²SCAN-D4": 10.3, "ωB97M(2)": 10.8, "CCSD(T)": 10.4}, "spread_across_methods_in_powers_of_ten": 0.4, "in_ωB97M-V": {"set_by": "the products' parting", "ΔH_kJ_per_mol": 60, "log10_of_the_prefactor_of_exp(−ΔH/RT)_per_s": 16.0}}, "400 °C": {"log10_of_the_rate_per_s": {"ωB97M-V": 11.5, "PBE0-D3(BJ)": 11.4, "r²SCAN-D4": 11.3, "ωB97M(2)": 11.6, "CCSD(T)": 11.3}, "spread_across_methods_in_powers_of_ten": 0.4, "in_ωB97M-V": {"set_by": "the products' parting", "ΔH_kJ_per_mol": 58, "log10_of_the_prefactor_of_exp(−ΔH/RT)_per_s": 16.0}}}, "species": [{"species": "[ZnMeCl]2", "name": "chloro(methyl)zinc dimer", "formula": "C2H6Cl2Zn2", "spin": "singlet", "starts_relaxed": {"by the learned potential": 64, "by DFT, until clearly higher": 1}, "in_PBE0-D3(BJ)": {"bonds_to_the_centre": [{"ligand": "Me", "count": 2, "distances_Å": {"Zn–C": 1.931}, "bond_order": 0.66, "relaxed_force_constant_N_per_m": 228, "ligand's_intrinsic_charge_e": -0.53}, {"ligand": "Cl", "count": 2, "binds": "bridging", "distances_Å": {"Zn–Cl": [2.314, 2.319]}, "sum_of_those_bonds'_orders": 0.43, "ligand's_intrinsic_charge_e": -0.73}], "angles_degrees": {"C–Zn–Cl": [133, 135], "Cl–Zn–Cl": [92]}, "distance_between_the_centres_Å": 3.231, "bond_order_between_the_centres": 0.0, "centre's_charge_e": {"intrinsic": 1.26, "Bader": 0.97}, "dipole_moment_D": 0.01, "highest_filled_level_eV": -7.71, "orbital_gap_eV": 6.91, "zero_point_energy_kJ_per_mol": 194.1, "entropy_at_298_K_J_per_mol_K": 452, "strongest_harmonic_infrared_bands_[cm⁻¹,km/mol]": [[256, 62], [265, 84], [572, 53], [699, 56], [722, 73]], "atoms_Å": "Zn 0.000 0.000 0.000; C -1.139 1.530 0.299; H -0.576 2.329 0.783; H -1.987 1.265 0.931; H -1.517 1.909 -0.652; Cl 2.008 -0.298 -1.122; Zn 1.926 -2.537 -0.543; C 3.060 -4.067 -0.861; H 2.480 -4.883 -1.295; H 3.872 -3.812 -1.541; H 3.488 -4.418 0.079; Cl -0.078 -2.236 0.586"}}, {"species": "ZnMeCl", "name": "chloro(methyl)zinc", "formula": "CH3ClZn", "spin": "singlet", "starts_relaxed": {"by the learned potential": 24, "by DFT, until clearly higher": 3}, "in_PBE0-D3(BJ)": {"bonds_to_the_centre": [{"ligand": "Me", "count": 1, "distances_Å": {"Zn–C": 1.91}, "bond_order": 0.66, "relaxed_force_constant_N_per_m": 242, "ligand's_intrinsic_charge_e": -0.51}, {"ligand": "Cl", "count": 1, "distances_Å": {"Zn–Cl": 2.09}, "bond_order": 0.42, "relaxed_force_constant_N_per_m": 245, "ligand's_intrinsic_charge_e": -0.72}], "angles_degrees": {"C–Zn–Cl": [180]}, "centre's_charge_e": {"intrinsic": 1.23, "Bader": 0.93}, "dipole_moment_D": 2.52, "highest_filled_level_eV": -8.65, "orbital_gap_eV": 7.9, "zero_point_energy_kJ_per_mol": 96.6, "entropy_at_298_K_J_per_mol_K": 289, "strongest_harmonic_infrared_bands_[cm⁻¹,km/mol]": [[123, 10], [399, 29], [607, 31], [718, 60], [3148, 9]], "atoms_Å": "Zn 0.000 0.000 0.000; C -0.455 1.042 -1.534; H -1.507 1.327 -1.501; H -0.279 0.470 -2.446; H 0.150 1.949 -1.572; Cl 0.498 -1.141 1.679"}}], "notes_on_the_results": {"remarks": ["The dimer is bridged by 2 Cl."]}, "run_times": ["search over shapes, conformers and spins, with the learned potential OrbMol-v2, 2 runs (6 to 12 atoms): 21 to 78 s each on 4 vCPUs (AMD EPYC).", "PBE0-D3(BJ) relaxations and vibrations, in our DFT code (12 atoms): 148 s on 8 vCPUs (AMD EPYC).", "single points in four functionals, with PBE0's charges and bond orders, in our DFT code (12 atoms): 117 s on 8 vCPUs (AMD EPYC).", "PBE0-D3(BJ) relaxations and vibrations, in our DFT code (6 atoms): 101 s on 4 vCPUs (AMD EPYC).", "single points in four functionals, with PBE0's charges and bond orders, in our DFT code (6 atoms): 45 s on 4 vCPUs (AMD EPYC).", "CCSD(T) in a triple-zeta basis, and MP2 in a quadruple-zeta one, in our DFT code (12 atoms): 305 s on 16 vCPUs (AMD EPYC).", "CCSD(T) in a triple-zeta basis, and MP2 in a quadruple-zeta one, in our DFT code (6 atoms): 20 s on 8 vCPUs (AMD EPYC)."]}